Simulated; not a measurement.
{"formula": "ZnInGaO4", "crystal": "ordered InGaZnO4", "space_group": "R3m", "property": "how much a point defect lowers the lattice thermal conductivity", "of": {"defect": "P on O's site", "site": "3a (0, 0, 0.0973)", "charge": 1, "unpaired_electrons": 0, "guest's_distance_from_that_site_in_r²SCAN_Å": 0.71, "masses_amu": {"P": 31.0, "O": 16.0}, "1e20_per_cm3_as_percent_of_the_atoms": 0.12}, "series": ["Defects on O's site in ordered InGaZnO4, at a charge of +1, as scatterers of heat", "P on O's site in ordered InGaZnO4, at each charge, as a scatterer of heat", "P on O's site in different crystals, at a charge of +1, as a scatterer of heat"], "method": {"programs": "VASP 6.6.1 for the forces, phono3py 4.13 for three-phonon scattering and the Boltzmann equation, FourPhonon 1.3 for four-phonon scattering, and our own scripts for the sum over the three lowest branches, isotope scattering (by Tamura's formula), relaxations, force constants and T-matrix", "steps": ["The defect's spin and starting structure were taken from a separate search of ours in VASP, among several structures. By that search's energies in r²SCAN, set against HSE06's band edges, this is its stable charge for Fermi levels from 2.14 to 2.96 eV above the valence-band top, in a gap of 3.03 eV.", "It was relaxed in r²SCAN in supercells of 63 and 175 sites, and from r²SCAN's structure in HSE06 and in PBEsol in 63, each at that method's own lattice constants, in a uniform background charge. Its distances and stretching constants are given for the large supercell in r²SCAN, and for the small one in the other two.", "In each of those, force constants were calculated for the guest and its first neighbours, and for any far-moved or spin-bearing atoms and their neighbours, by moves of ±0.02 Å, with symmetry used for equivalent atoms. In r²SCAN's small supercell that was done for the nearest 25 atoms, out to about the second neighbours, and every method takes the outer ones' part from there. HSE06 and PBEsol take the change from the small supercell to the large one from r²SCAN. Further out, to about 9 Å, the change in the force constants comes from the defect's strain and the pure crystal's third-order constants.", "Each phonon's rate of scattering is the T-matrix's, which holds to all orders for one defect in an endless crystal (after Mingo and others, 2010). It's averaged over the defect's orientations, multiplied by the concentration, and added to the phonon's other rates. A rate that is given for a frequency is a weighted mean over the phonons within about 12% of it, each scaled to it as the fourth power (or within about 20% and as the square, for the pure crystal's). So near a sharp resonance it can be far from the rate at that very frequency. Mass and bonds interfere, so their separate parts don't add up to the whole. A resonance here is a frequency at which one scattering channel's phase shift rises through an odd multiple of π/2, where that channel scatters as strongly as it can. It may be sharp or very broad, and is counted only if the shift goes on by at least 0.1π before it falls back. The shifts are found with the crystal's spectrum smoothed over about 0.2% of its highest frequency, so a resonance that needs a sharper feature of that spectrum, such as a flat band's edge, isn't counted. In 200 tests on coarser grids of frequencies and wavevectors, 96% gave the same result within 3%. In the others the lowest resonance moved by up to 60%, or was found on only one grid.", "The pure crystal was relaxed in each method, at 0 K and with no thermal expansion. HSE06's was relaxed in r²SCAN with the hybrid's change in the forces and stress added, as found in a supercell of 63 atoms.", "Its harmonic force constants come from moving each atom by ±0.02 Å, in r²SCAN in a supercell of 224 atoms. HSE06's and PBEsol's are those, plus the method's own difference from r²SCAN in 63 atoms. Each supercell has one k-point, away from Γ, and a cutoff of 420 eV. The dipoles' long-range part has VASP's Born charges in PBEsol, and the electronic permittivity in r²SCAN from our DFT code. It's multiplied by 1.07 in HSE06 and 0.89 in PBEsol, as fitted to their distant force constants.", "Its third- and fourth-order constants were fitted to the forces in small, randomly shaken supercells, in r²SCAN and in PBEsol. HSE06 has no fit of its own. It takes r²SCAN's, with the third order multiplied by 0.97, the ratio of the two methods' cubic forces in one shaken supercell.", "The conductivity is the lattice's alone, with three-phonon, four-phonon and natural isotope scattering, and is a mean over directions unless one is named. Relaxation times were summed over a mesh of 4,761 wavevectors, except in the three lowest branches, which our own script summed over 6,000 distinct ones that crowd towards Γ. There the three- and four-phonon rates are interpolated, with the three-phonon ones near Γ calculated on meshes two and four times as fine. For longer waves than were calculated, both are taken to fall as the square of the frequency. What the full solution of the Boltzmann equation adds to the relaxation times' result was taken from a mesh of 729 wavevectors, and the tunnelling between branches was added."], "known_error": "This method missed our pass mark against measurements at 300 K. For 11 impurities that give few free carriers, r²SCAN's added thermal resistivity is typically off by a factor of 1.6, either way, where the mark was 1.5. The worst three are off by 2.5 to 3, and the conductivity itself typically by 22%. Of 21 pairs of their samples that differ clearly, 15 are in the right order. A twelfth impurity gave no result. No oxide is in that check. It's much worse for dopants that give free carriers. For five in Si, 3C-SiC and GaN, the measured added resistivity is typically four times r²SCAN's, and can be far more, probably because the carriers' own scattering is left out. So these values aren't those of a crystal with that many free carriers. The change in the force constants is cut off beyond the nearest atoms, in every method alike. Against r²SCAN's own forces for a frozen sound wave, on ten dopants, that put the bonds' part of the scattering off by about 10% in the middle of the acoustic band, and by a typical factor of 1.5 (2.7 at worst) at the lowest frequencies tested, either way. Against published calculations of 12 defects, r²SCAN's added resistivity is within 40% for nine. For three shallow dopants it's about two to four times smaller than theirs, which we haven't explained."}, "results": {"r²SCAN": {"mean_conductivity_at_300_K_without_free_carriers_W_per_m_K": {"pure": 24.6, "1e17 per cm³": 24.6, "1e18 per cm³": 24.5, "1e19 per cm³": 23.6, "1e20 per cm³": 18.7, "1e21 per cm³": 10.2}, "defects_per_cm3_that_lower_it_by": {"a tenth": 2.8e+19, "half": 5.5e+20}, "with_1e20_defects_per_cm3": {"fall_at_300_K_percent": 24, "added_thermal_resistivity_at_300_K_m_K_per_kW": 13, "conductivity_at_300_K_with_part_of_the_scattering_W_per_m_K": {"the change of mass alone": 24.5, "the change of the bonds alone": 18.8}, "other_conductivities_W_per_m_K": {"across c, at 300 K": {"pure": 27.8, "with_defects": 20.5}, "along c, at 300 K": {"pure": 18.2, "with_defects": 15.2}, "at 200 K": {"pure": 43.5, "with_defects": 29.2}, "at 400 K": {"pure": 17.2, "with_defects": 14.0}, "at 600 K": {"pure": 10.6, "with_defects": 9.23}, "with boundaries that limit free paths to 20 nm, at 300 K": {"pure": 5.76, "with_defects": 4.64}, "with boundaries that limit free paths to 100 nm, at 300 K": {"pure": 10.4, "with_defects": 7.53}, "with boundaries that limit free paths to 1000 nm, at 300 K": {"pure": 17.0, "with_defects": 11.9}}, "below_which_half_of_the_heat_is_carried_by_relaxation_times_at_300_K": {"frequency_THz": {"pure": 1.7}, "free_path_nm": {"pure": 180}}, "mean_scattering_rates_of_phonons_at_300_K_per_ns": {"0.5 THz": {"by_the_defects": 0.052, "by_their_mass_alone": 0.00027, "by_their_bonds_alone": 0.051, "in_the_pure_crystal": 1.8}, "1 THz": {"by_the_defects": 0.98, "by_their_mass_alone": 0.0043, "by_their_bonds_alone": 0.96, "in_the_pure_crystal": 8.0}, "1.5 THz": {"by_the_defects": 6.3, "by_their_mass_alone": 0.024, "by_their_bonds_alone": 6.0, "in_the_pure_crystal": 21}, "2 THz": {"by_the_defects": 43, "by_their_mass_alone": 0.056, "by_their_bonds_alone": 41, "in_the_pure_crystal": 37}, "3 THz": {"by_the_defects": 73, "by_their_mass_alone": 0.33, "by_their_bonds_alone": 72, "in_the_pure_crystal": 130}, "4 THz": {"by_the_defects": 110, "by_their_mass_alone": 1.2, "by_their_bonds_alone": 110, "in_the_pure_crystal": 170}}}, "lowest_resonance": {"frequency_THz": 2.2}, "the_guest's_neighbours": [{"to": "1 O", "distance_Å": 1.66, "stretching_constant_eV_per_Å2": 19.3}, {"to": "1 Ga", "distance_Å": 2.15, "stretching_constant_eV_per_Å2": 16.2}, {"to": "2 Ga", "distance_Å": 2.29, "stretching_constant_eV_per_Å2": 9.7}, {"to": "1 Zn", "distance_Å": 3.16, "stretching_constant_eV_per_Å2": 0.7}], "O's_neighbours_in_the_pure_crystal": [{"to": "3 Ga", "distance_Å": 1.92, "stretching_constant_eV_per_Å2": 7.7}, {"to": "1 Zn", "distance_Å": 2.52, "stretching_constant_eV_per_Å2": -0.7}], "principal_stiffnesses_against_moving_that_atom_alone_eV_per_Å2": {"P": [15.6, 28.2, 28.8], "O in the pure crystal": [6.8, 18.9, 18.9]}}, "HSE06": {"mean_conductivity_at_300_K_without_free_carriers_W_per_m_K": {"pure": 25.5, "1e17 per cm³": 25.5, "1e18 per cm³": 25.3, "1e19 per cm³": 24.2, "1e20 per cm³": 18.7, "1e21 per cm³": 10.1}, "defects_per_cm3_that_lower_it_by": {"a tenth": 2.3e+19, "half": 4.7e+20}, "with_1e20_defects_per_cm3": {"fall_at_300_K_percent": 26, "added_thermal_resistivity_at_300_K_m_K_per_kW": 14, "conductivity_at_300_K_with_part_of_the_scattering_W_per_m_K": {"the change of mass alone": 25.4, "the change of the bonds alone": 18.9}, "other_conductivities_W_per_m_K": {"across c, at 300 K": {"pure": 28.7, "with_defects": 20.4}, "along c, at 300 K": {"pure": 19.1, "with_defects": 15.5}, "at 200 K": {"pure": 44.8, "with_defects": 28.8}, "at 400 K": {"pure": 17.8, "with_defects": 14.0}, "at 600 K": {"pure": 11.0, "with_defects": 9.37}, "with boundaries that limit free paths to 20 nm, at 300 K": {"pure": 5.88, "with_defects": 4.68}, "with boundaries that limit free paths to 100 nm, at 300 K": {"pure": 10.7, "with_defects": 7.51}, "with boundaries that limit free paths to 1000 nm, at 300 K": {"pure": 17.4, "with_defects": 11.7}}, "below_which_half_of_the_heat_is_carried_by_relaxation_times_at_300_K": {"frequency_THz": {"pure": 1.7}, "free_path_nm": {"pure": 180}}, "mean_scattering_rates_of_phonons_at_300_K_per_ns": {"0.5 THz": {"by_the_defects": 0.063, "by_their_mass_alone": 0.00025, "by_their_bonds_alone": 0.062, "in_the_pure_crystal": 1.7}, "1 THz": {"by_the_defects": 1.2, "by_their_mass_alone": 0.004, "by_their_bonds_alone": 1.2, "in_the_pure_crystal": 8.2}, "1.5 THz": {"by_the_defects": 8.7, "by_their_mass_alone": 0.022, "by_their_bonds_alone": 8.4, "in_the_pure_crystal": 20}, "2 THz": {"by_the_defects": 61, "by_their_mass_alone": 0.051, "by_their_bonds_alone": 58, "in_the_pure_crystal": 35}, "3 THz": {"by_the_defects": 77, "by_their_mass_alone": 0.32, "by_their_bonds_alone": 76, "in_the_pure_crystal": 120}, "4 THz": {"by_the_defects": 110, "by_their_mass_alone": 0.93, "by_their_bonds_alone": 110, "in_the_pure_crystal": 170}}}, "lowest_resonance": {"frequency_THz": 2.2}, "the_guest's_neighbours": [{"to": "1 O", "distance_Å": 1.65, "stretching_constant_eV_per_Å2": 20.9}, {"to": "1 Ga", "distance_Å": 2.14, "stretching_constant_eV_per_Å2": 17.3}, {"to": "2 Ga", "distance_Å": 2.27, "stretching_constant_eV_per_Å2": 10.4}, {"to": "1 Zn", "distance_Å": 3.16, "stretching_constant_eV_per_Å2": 0.8}], "O's_neighbours_in_the_pure_crystal": [{"to": "3 Ga", "distance_Å": 1.91, "stretching_constant_eV_per_Å2": 7.0}, {"to": "1 Zn", "distance_Å": 2.54, "stretching_constant_eV_per_Å2": -0.8}], "principal_stiffnesses_against_moving_that_atom_alone_eV_per_Å2": {"P": [15.9, 28.5, 30.8], "O in the pure crystal": [7.2, 18.5, 18.5]}}, "PBEsol": {"mean_conductivity_at_300_K_without_free_carriers_W_per_m_K": {"pure": 23.3, "1e17 per cm³": 23.3, "1e18 per cm³": 23.2, "1e19 per cm³": 22.3, "1e20 per cm³": 17.6, "1e21 per cm³": 9.57}, "defects_per_cm3_that_lower_it_by": {"a tenth": 2.7e+19, "half": 5.3e+20}, "with_1e20_defects_per_cm3": {"fall_at_300_K_percent": 25, "added_thermal_resistivity_at_300_K_m_K_per_kW": 14, "conductivity_at_300_K_with_part_of_the_scattering_W_per_m_K": {"the change of mass alone": 23.2, "the change of the bonds alone": 17.7}, "other_conductivities_W_per_m_K": {"across c, at 300 K": {"pure": 26.2, "with_defects": 19.2}, "along c, at 300 K": {"pure": 17.5, "with_defects": 14.5}, "at 200 K": {"pure": 41.0, "with_defects": 27.3}, "at 400 K": {"pure": 16.3, "with_defects": 13.1}, "at 600 K": {"pure": 10.2, "with_defects": 8.81}, "with boundaries that limit free paths to 20 nm, at 300 K": {"pure": 5.48, "with_defects": 4.4}, "with boundaries that limit free paths to 100 nm, at 300 K": {"pure": 9.81, "with_defects": 7.08}, "with boundaries that limit free paths to 1000 nm, at 300 K": {"pure": 16.0, "with_defects": 11.2}}, "below_which_half_of_the_heat_is_carried_by_relaxation_times_at_300_K": {"frequency_THz": {"pure": 1.6}, "free_path_nm": {"pure": 190}}, "mean_scattering_rates_of_phonons_at_300_K_per_ns": {"0.5 THz": {"by_the_defects": 0.066, "by_their_mass_alone": 0.00029, "by_their_bonds_alone": 0.065, "in_the_pure_crystal": 1.9}, "1 THz": {"by_the_defects": 1.2, "by_their_mass_alone": 0.0047, "by_their_bonds_alone": 1.2, "in_the_pure_crystal": 8.4}, "1.5 THz": {"by_the_defects": 8.2, "by_their_mass_alone": 0.026, "by_their_bonds_alone": 7.8, "in_the_pure_crystal": 22}, "2 THz": {"by_the_defects": 61, "by_their_mass_alone": 0.058, "by_their_bonds_alone": 58, "in_the_pure_crystal": 40}, "3 THz": {"by_the_defects": 68, "by_their_mass_alone": 0.23, "by_their_bonds_alone": 65, "in_the_pure_crystal": 120}, "4 THz": {"by_the_defects": 110, "by_their_mass_alone": 1.5, "by_their_bonds_alone": 110, "in_the_pure_crystal": 190}}}, "lowest_resonance": {"frequency_THz": 2.1}, "the_guest's_neighbours": [{"to": "1 O", "distance_Å": 1.67, "stretching_constant_eV_per_Å2": 18.1}, {"to": "1 Ga", "distance_Å": 2.15, "stretching_constant_eV_per_Å2": 16.2}, {"to": "2 Ga", "distance_Å": 2.27, "stretching_constant_eV_per_Å2": 9.8}, {"to": "1 Zn", "distance_Å": 3.15, "stretching_constant_eV_per_Å2": 0.6}], "O's_neighbours_in_the_pure_crystal": [{"to": "3 Ga", "distance_Å": 1.91, "stretching_constant_eV_per_Å2": 6.9}, {"to": "1 Zn", "distance_Å": 2.52, "stretching_constant_eV_per_Å2": -0.7}], "principal_stiffnesses_against_moving_that_atom_alone_eV_per_Å2": {"P": [14.4, 26.0, 27.1], "O in the pure crystal": [6.0, 17.5, 17.5]}}}, "agreement": "At 300 K, 1e20 of these defects per cm³ lower the mean conductivity by 24% in r²SCAN, 26% in HSE06 and 25% in PBEsol. So the methods agree closely on the added resistivity, whose largest value is 1.10 times the smallest. Beside that of the O that it replaces, the guest's mean stiffness is 63% higher in r²SCAN, 70% higher in HSE06 and 65% higher in PBEsol. In every method the change of the bonds alone scatters more than that of mass. The lowest resonance is at 2.2 THz in r²SCAN, 2.2 THz in HSE06 and 2.1 THz in PBEsol.", "structure": {"host": {"cell_in_Å": {"r²SCAN": {"a": 3.317, "c": 25.809}, "HSE06": {"a": 3.313, "c": 25.837}, "PBEsol": {"a": 3.317, "c": 25.791}}, "sites_in_r²SCAN": [["Zn", "3a", 0.0, 0.0, -0.0004], ["In", "3a", 0.0, 0.0, 0.2153], ["Ga", "3a", 0.0, 0.0, 0.4313], ["O", "3a", 0.0, 0.0, 0.0973], ["O", "3a", 0.0, 0.0, 0.3548], ["O", "3a", 0.0, 0.0, 0.507], ["O", "3a", 0.0, 0.0, 0.9232]], "starting_structure": "a calculated one from the Materials Project"}, "the_guest's_place_in_r²SCAN_as_fractions_of_the_cell": [0.084, 0.916, 0.117], "nearby_atoms_in_r²SCAN_in_Å_from_the_guest_with_x_along_a_and_y_in_the_plane_of_a_and_b": [["P", 0.0, 0.0, 0.0], ["O", 0.74, -0.43, 1.42], ["Ga", 1.59, -0.91, -1.13], ["Ga", -2.11, -0.78, -0.39], ["Ga", -0.38, 2.22, -0.39], ["O", -2.16, -0.69, 1.63], ["O", -0.48, 2.22, 1.63], ["In", -0.56, 0.32, 2.95], ["O", 1.37, -2.67, -0.52], ["O", 3.0, 0.15, -0.52], ["Zn", -0.39, 0.23, -3.13], ["O", -2.0, -0.68, -2.41], ["O", -0.41, 2.07, -2.41], ["O", 1.38, -0.8, -2.94], ["O", 1.26, 3.15, -0.5], ["O", -2.09, -2.67, -0.5]]}, "notes": {"on all the methods": ["These values are for this defect alone, spread at random, with no clusters or precipitates. The higher concentrations may be far more than the crystal can dissolve.", "A charged defect comes with free carriers or with other defects that balance its charge, and their own scattering is left out, as is any heat that carriers conduct. For a shallow dopant, the free carriers can scatter more than the dopant does.", "The charge's pull on the ions is included only within the supercell. In 16 tests in r²SCAN, carrying it on to 11 Å by Coulomb's law typically raised the added resistivity by about 10% (from −4 to +21%), so it's probably a little low here, unless other charges screen that pull. The rates at the lowest frequencies typically rose by half, and at most nearly threefold, while some others fell. In 56 more tests it moved the lowest resonance by over 10% in about a tenth, and at most by a factor of two.", "In r²SCAN the guest has moved 0.7 Å off the site of the O that it replaces, so it isn't a plain substitution.", "In r²SCAN the defect has less symmetry in the small supercell than in the large one. So where HSE06 and PBEsol split neighbours or stiffnesses that are alike in r²SCAN, that's probably their small supercell's doing.", "Spin–orbit coupling is left out.", "In r²SCAN, the added resistivity at 1e20 per cm³ changes by 0.22% without the finest mesh of wavevectors, by relaxation times, and by 1.8% if the second neighbours' own force constants come from the strain alone.", "The real material's atoms are disordered, which scatters phonons strongly. This ordered model conducts much better, so a defect lowers its conductivity by a larger share.", "The pure crystal's own force constants and scattering rates were calculated once beforehand, in 1,491 core-hours, which the runs below leave out.", "VASP prints its BRMIX warning once in a charged cell's first, rough run, since that starts from neutral atoms' density. That one is harmless."]}, "run_times": ["r²SCAN relaxation in VASP (63 atoms): 988 s on 16 vCPUs (AMD EPYC).", "r²SCAN force constants in VASP, 5 runs (63 atoms): 2,476 to 3,935 s each on 16 vCPUs (AMD EPYC, Intel Xeon).", "the change in the force constants, and the supercell's stability, 4 runs: 2 s each on 4 vCPUs (AMD EPYC, Intel Xeon).", "r²SCAN relaxation in VASP, 2 runs (175 atoms): 853 to 1,669 s each on 32 vCPUs (AMD EPYC, Intel Xeon).", "r²SCAN force constants in VASP, 13 runs (175 atoms): 1,700 to 5,154 s each on 32 vCPUs (AMD EPYC, Intel Xeon).", "the T-matrix, and the Boltzmann equation in phono3py, 3 runs: 197 to 286 s each on 16 vCPUs (AMD EPYC, Intel Xeon).", "the scattering's phase shifts, for any resonances, 3 runs: 68 to 102 s each on 16 vCPUs (AMD EPYC, Intel Xeon).", "HSE06 relaxation in VASP (63 atoms): 1,467 s on 16 vCPUs (Intel Xeon).", "HSE06 force constants in VASP, 19 runs (63 atoms): 1,798 to 3,282 s each on 16 vCPUs (AMD EPYC, Intel Xeon).", "PBEsol relaxation in VASP (63 atoms): 233 s on 16 vCPUs (AMD EPYC).", "PBEsol force constants in VASP, 2 runs (63 atoms): 1,405 to 3,996 s each on 16 vCPUs (AMD EPYC)."]}